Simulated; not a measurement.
{"formula": "FeSn", "space_group": "C2/m", "property": "relaxed structure and formation energy", "method": {"name": "r²SCAN", "program": "dft", "known_error": "On magnetic metals in our tests, it missed measured formation enthalpies by 0.08 eV per atom and volumes by 2% on average. Its competing phases and elements may have used one too. Put on one zero, their energies agreed within 0.13 meV per atom in nine of ten, but about one magnetic run in fifty ended in another state."}, "notes": ["A learned potential took the relaxation's first steps, and DFT finished it. No distortion of lower symmetry was looked for, except any that an order of spins or orbitals brings, so the crystal may be unstable against one.", "The values with spin–orbit coupling rest on a further run, with no atom moved and the spins started along c. All the others leave it out.", "The hull is built from a list of measured and predicted phases of these elements, in the same method. Most of those were relaxed by a learned potential and then loosely by DFT, which in a few left the potential's cell as it was.", "In our tests the cohesive energies of 22 transition metals missed by 0.4 eV per atom on average, and a compound carries its elements' errors in proportion.", "The states at the Fermi level are averaged over about 0.1 eV.", "A label such as Fe1 counts that element's sites, in the structure's order.", "The formation energy is relative to ferromagnetic bcc Fe and grey Sn.", "r²SCAN puts the magnetic metals Cr, Fe and Co too low in energy beside many of their compounds, so one that has been made can seem unstable, most of all where that element is among its competing phases. In our tests, the formation energies of CoSb, Co₂P, Zr₂Co, HfCo₂, FeGe, FeSi and Cr₃Si lay about 0.1 to 0.2 eV per atom above measured ones, but those of Pt's alloys with Cr or Fe (CrPt₃, FePt, FePt₃ and Fe₃Pt) lay about as far below. r²SCAN puts grey tin, the reference for Sn, about 0.1 eV per atom too far below white tin, the metal (against the real difference in Mehl et al., arXiv:2010.07168). So a metal's formation energy can be about 0.1 eV too high for each Sn atom, as our fit to measured intermetallics also finds, with a wide scatter. That changes its energy above the hull only where elemental Sn is a competing phase.", "r²SCAN can give a metal moments that are too large, or that the real one lacks, and can choose the wrong order."], "values": {"formation_energy_eV_per_atom": 0.139, "energy_above_hull_meV_per_atom": 139, "cohesive_energy_eV_per_atom": 3.82, "band_gap_eV": 0.0, "states_at_fermi_level_per_eV_per_atom": 0.48, "unenhanced_sommerfeld_coefficient_mJ_per_K2_per_mol_of_atoms": 1.14, "density_g_per_cm3": 8.12, "volume_Å3_per_atom": 17.86, "magnetic_order": "ferromagnetic", "kind_of_order_is_decided_in_this_method": true, "net_moment_μB_per_formula_unit": 2.45, "formation_energy_with_spin_orbit_eV_per_atom": 0.141, "band_gap_with_spin_orbit_eV": 0.0, "states_at_fermi_level_with_spin_orbit_per_eV_per_atom": 0.5, "dimensions_of_bonding": 3, "is_polar": false, "nearest_neighbours_Å": {"Fe–Sn": 2.6, "Fe–Fe": 2.65}, "neighbours": {"Fe1": "4 Fe (2 at 2.65 and 2 at 2.82 Å) and 6 Sn (2 at 2.67 and 4 at 2.72 Å)", "Fe2": "6 Sn (2 at 2.61 and 4 at 2.70 Å) and 4 Fe (2 at 2.65 and 2 at 2.81 Å)", "Fe3": "7 Sn at 2.60 to 3.03 Å and 4 Fe (2 at 2.68, 1 at 2.81 and 1 at 2.82 Å)", "Sn1": "6 Fe at 2.60 to 3.03 Å and 3 Sn (2 at 2.93 and 1 at 3.38 Å)", "Sn2": "7 Fe at 2.70 to 2.96 Å and 3 Sn (1 at 3.14, 1 at 3.20 and 1 at 3.38 Å)"}, "lowest_mixture_of_other_formulas": [{"formula": "Fe", "share_of_atoms": 0.5}, {"formula": "Sn", "share_of_atoms": 0.5}], "energy_above_that_mixture_meV_per_atom": 139}, "measured": ["Measured on FeSn (P6/mmm): band gap 0 eV (metallic, no gap).", "Measured on FeSn (P6/mmm): volume 18.15 Å³/atom (diffraction)."], "structure": {"cell": {"a": 12.689, "b": 4.39, "c": 5.307, "beta": 104.91}, "sites": [["Fe", "2a", 0, 0, 0], ["Fe", "2c", 0, 0, 0.5], ["Fe", "4i", 0.2024, 0, 0.3752], ["Sn", "4i", 0.186, 0, 0.8535], ["Sn", "4i", 0.4294, 0, 0.7029]], "relaxed_in": "r²SCAN", "before_relaxation": {"source": "a guess, made by putting other elements into another crystal's structure, and relaxing or resizing it with learned potentials", "space_group": "C2/m", "cell": {"a": 12.809, "b": 4.381, "c": 5.314, "beta": 104.59}, "sites": [["Fe", "2a", 0, 0, 0], ["Fe", "2c", 0, 0, 0.5], ["Fe", "4i", 0.2001, 0, 0.3738], ["Sn", "4i", 0.1862, 0, 0.8533], ["Sn", "4i", 0.4278, 0, 0.7014]]}}, "notes_on_the_results": {"notes": ["Another structure of this formula, a measured one (COD 1523159) in space group P6/mmm, lies 71 meV per atom below the crystal. That structure has a formation energy of 0.069 eV per atom and 18.4 Å³ per atom, and is listed with 6 atoms in its primitive cell. On its own mesh of k-points, that structure's gap is zero in r²SCAN.", "The relaxed crystal is itself among the listed phases, one built by analogy with a form of FeGe."]}, "run_times": {"relaxation_and_ground_state": ["The learned potential PET-OMat, first guess at the structure, which DFT may not use (8 atoms): 7 s on 4 vCPUs (Intel Xeon).", "r²SCAN single point, 2 runs (8 atoms): 11 s (72 k-points, spin-polarised) and 14 s (324 k-points, light settings) on 4 vCPUs (AMD EPYC).", "r²SCAN single point, 19 runs (spin-polarised): from 9 s (8 atoms, 324 k-points, light settings) to 59 s (16 atoms, 384 k-points) on 16 vCPUs (AMD EPYC), summing to 6.4 min.", "r²SCAN relaxation, 7 runs (spin-polarised): from 20 s (8 atoms, 315 k-points, 6 steps) to 49 s (16 atoms, 140 k-points, 7 steps) on 16 vCPUs (AMD EPYC), summing to 3.7 min.", "r²SCAN single point with band energies (8 atoms, 768 k-points, bands at 465 k-points, spin-polarised): 40 s on 16 vCPUs (AMD EPYC).", "r²SCAN single point with density of states (8 atoms, 147 k-points, 1,176-point k-mesh for the density of states, spin-polarised): 22 s on 16 vCPUs (AMD EPYC).", "r²SCAN+SOC single point with density of states (8 atoms, 147 k-points, 1,176-point k-mesh for the density of states): 2.5 min on 16 vCPUs (AMD EPYC).", "Together these used 3.7 vCPU-hours."]}}